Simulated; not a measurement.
{"formula": "YRhPdAu", "space_group": "Pmmm", "property": "plasma frequency and Fermi velocity", "method": {"name": "r²SCAN", "program": "The DFT code and BoltzTraP2 26.3.1", "known_error": "In our tests on 28 metals, its plasma frequencies missed the measured ones by 13% in the median and were mostly too high, most of all in the magnets Fe and FeSn, at 1.7 and 2.6 times the measured."}, "notes": ["BoltzTraP2 interpolated the bands from 468 irreducible k-points. The sums over the Fermi surface are at 300 K, without spin–orbit coupling. The plasma frequency is Drude's, unscreened. All electrons are taken to have one mean free path λ, which isn't calculated. Correlations that make electrons heavier are left out."], "structure": {"cell": {"a": 3.931, "b": 4.164, "c": 4.255}, "sites": [["Y", "1a", 0, 0, 0], ["Rh", "1f", 0.5, 0.5, 0], ["Pd", "1d", 0.5, 0, 0.5], ["Au", "1g", 0, 0.5, 0.5]], "relaxed_in": "r²SCAN", "starting_structure": "a calculated one from the Alexandria database"}, "values": {"plasma_frequency_eV": 4.45, "rms_fermi_velocity_1e5_m_per_s": 5.07, "resistivity_times_mean_free_path_1e-16_ohm_m2": 13.2, "lowest_plasma_frequency_eV": 4.07, "highest_plasma_frequency_eV": 4.94, "resistivity_times_mean_free_path_along_best_axis_1e-16_ohm_m2": 10.9, "resistivity_times_mean_free_path_along_worst_axis_1e-16_ohm_m2": 15.2}, "ground_state": {"method": "r²SCAN", "program": "dft", "energy_above_hull_meV_per_atom": 9, "magnetic_order": "none"}, "notes_on_the_results": {"notes": ["The plasma frequency is 4.94 eV along c, 4.28 along a and 4.07 along b, with a root mean square of 4.45. On their own k-mesh, these sums have 0.51 states per eV and atom at the Fermi level.", "The resistivity times λ is 10.9 × 10⁻¹⁶ Ω m² along c, 14.4 along a and 15.2 along b, with a harmonic mean of 13.2."]}, "run_times": {"this_property": ["r²SCAN single point with band energies, 3 runs (4 atoms, 640 k-points): from 9 s (bands at 189 k-points) to 14 s (bands at 320 k-points) on 4 vCPUs (AMD EPYC), summing to 35 s.", "BoltzTraP2, band interpolation and Boltzmann transport, 2 runs (4 atoms): 8 s (5 bands, 189 irreducible k-points) and 8 s (4 bands, 468 irreducible k-points) on 4 vCPUs (AMD EPYC).", "Together these used 3.4 vCPU-minutes."]}}